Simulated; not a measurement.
{"formula": "SrGa2Te4", "space_group": "Cccm", "property": "Seebeck coefficient against doping and temperature", "of": {"carriers": "electrons"}, "method": {"name": "Boltzmann equation at a constant relaxation time, on HSE06's bands with spin–orbit coupling, as our own script fitted them to its levels and r²SCAN's", "program": "The DFT code and BoltzTraP2 26.3.1", "known_error": "In our tests on 16 doped crystals with gaps under 1 eV in r²SCAN, it missed 66 measured coefficients by 20 μV/K in the median, and nine in ten by under 70. Our checks add no k-points between the lines that a note describes, so a value can occasionally be off by several times what they show, above all where many bands cross near an edge, as in a supercell."}, "notes": ["Each mass is that of one parabolic band with as many electrons and the same conductivity or Seebeck coefficient. Those are of the electrons alone, and count the undoped crystal's own among them.", "The values without an axis are for grains of all orientations side by side.", "While one sign of carrier conducts, the coefficient depends on how the relaxation time changes with energy, and not on its length. The second set of values has scattering in proportion to the density of states, which in doped crystals missed measurements by more, nearly always falling short, and sometimes had the wrong sign.", "The highest power factor is sought among the dopings of 10¹⁷ to 10²¹ per cm³ that give the coefficient the carriers' own sign, and leave the Fermi level within 0.5 eV of the gap.", "Doping only moves the Fermi level in the static crystal's bands, which is crude at 10²¹ per cm³. Phonon drag and polarons are left out, and whether the crystal can be so doped or so heated isn't calculated.", "The remaining notes are on the crystal's structure and ground state.", "Without spin–orbit coupling, a narrow gap in r²SCAN+rVV10 of a compound of Sb, Te, Hg or Tl can be too wide as well as too narrow.", "With spin–orbit coupling a gap in r²SCAN+rVV10 is usually too narrow, so it needn't be nearer the real one than the gap without."], "caution": "Some of these results are doubtful; see the notes after them.", "values": {"net_doping_per_cm3": [1e+18, 1e+19, 1e+20, 1e+21], "seebeck_coefficient_microvolt_per_K": {"300 K": [-309, -132, -34, null], "600 K": [-398, -208, -67, null], "900 K": [-434, -258, -98, null]}, "seebeck_coefficient_with_scattering_by_density_of_states_microvolt_per_K": {"300 K": [-265, -96, -15, null], "600 K": [-349, -162, -32, null], "900 K": [-394, -206, -50, null]}, "seebeck_coefficient_by_axis_microvolt_per_K": {"a": {"300 K": [-310, -133, -33, null], "600 K": [-399, -209, -65, null], "900 K": [-424, -257, -94, null]}, "b": {"300 K": [-309, -132, -34, null], "600 K": [-398, -208, -68, null], "900 K": [-438, -258, -99, null]}, "c": {"300 K": [-309, null, -35, null], "600 K": [-399, -209, -68, null], "900 K": [-442, -259, -100, null]}}, "conductivity_over_relaxation_time_1e18_per_ohm_m_s": {"300 K": [0.12, 1.1, 9.7, null], "600 K": [0.11, 1.1, 9.5, null], "900 K": [0.11, 1.0, 9.1, null]}, "conductivity_over_relaxation_time_by_axis_1e18_per_ohm_m_s": {"a": {"300 K": [0.12, 1.2, 10, null], "600 K": [0.12, 1.2, 10, null], "900 K": [0.12, 1.1, 9.6, null]}, "b": {"300 K": [0.11, 1.1, 9.2, null], "600 K": [0.11, 1.0, 9.0, null], "900 K": [0.1, 0.99, 8.7, null]}, "c": {"300 K": [0.11, null, 9.4, null], "600 K": [0.11, 1.1, 9.2, null], "900 K": [0.11, 1.0, 8.9, null]}}, "undoped_seebeck_coefficient_microvolt_per_K": {"600 K": -308, "900 K": -246}, "undoped_seebeck_coefficient_with_scattering_by_density_of_states_microvolt_per_K": {"600 K": -689, "900 K": -490}, "undoped_seebeck_coefficient_by_axis_microvolt_per_K": {"a": {"600 K": -65, "900 K": -109}, "b": {"600 K": -446, "900 K": -308}, "c": {"600 K": -562, "900 K": -382}}, "undoped_conductivity_over_relaxation_time_1e18_per_ohm_m_s": {"600 K": 0.00089, "900 K": 0.026}, "undoped_conductivity_over_relaxation_time_by_axis_1e18_per_ohm_m_s": {"a": {"600 K": 0.0012, "900 K": 0.033}, "b": {"600 K": 0.00077, "900 K": 0.024}, "c": {"600 K": 0.00072, "900 K": 0.023}}, "undoped_carriers_of_each_sign_per_cm3": {"600 K": 5700000000000000.0, "900 K": 1.9e+17}, "fermi_level_above_the_conduction_band_bottom_eV": {"300 K": [-0.02, 0.06, 0.3, null], "600 K": [-0.11, 0.03, 0.29, null], "900 K": [-0.21, -0.02, 0.27, null]}, "conductivity_mass_in_electron_masses": {"300 K": [0.24, 0.25, 0.29, null], "600 K": [0.25, 0.26, 0.3, null], "900 K": [0.27, 0.27, 0.31, null]}, "seebeck_mass_in_electron_masses": {"300 K": [0.24, 0.24, 0.25, null], "600 K": [0.24, 0.24, 0.25, null], "900 K": [0.24, 0.24, 0.25, null]}, "highest_power_factor_over_relaxation_time_1e10_W_per_m_K2_s": {"300 K": 2.0, "600 K": 5.4, "900 K": 9.3}, "doping_at_that_power_factor_per_cm3": {"300 K": 1e+19, "600 K": 3e+19, "900 K": 5e+19}, "seebeck_coefficient_at_that_power_factor_microvolt_per_K": {"300 K": -130, "600 K": -137, "900 K": -141}, "gap_of_these_bands_eV": 0.85}, "structure": {"cell": {"a": 6.727, "b": 11.659, "c": 11.711}, "sites": [["Sr", "4a", 0, 0, 0.25], ["Ga", "8l", 0.0012, 0.2582, 0], ["Te", "8k", 0.25, 0.25, 0.1739], ["Te", "8l", 0.2377, 0.9236, 0]], "relaxed_in": "r²SCAN+rVV10", "starting_structure": "a measured one from the Crystallography Open Database"}, "ground_state": {"method": "r²SCAN+rVV10", "program": "dft", "energy_above_hull_meV_per_atom": 0, "magnetic_order": "none"}, "notes_on_the_results": {"notes": ["The bands are r²SCAN's, corrected by a fit to HSE06's own levels at 36 k-points. Near the edges the fit misses a point that is left out of it by about 2 meV, on average.", "The bands have a gap of 0.85 eV, against a gap of 0.52 eV in r²SCAN with spin–orbit coupling. HSE06 was made self-consistent on a thin k-mesh, which can widen a narrow gap by about 0.05 eV.", "Within 0.3 eV of their bottom, the conduction bands have minima at the zone-boundary point k = (0, 1, 0) (one valley). Here k is in the reciprocal axes of the conventional cell. Valleys with a barrier of under 15 meV between them count as one. Where two bands cross, the interpolation can make the crossing look like a valley.", "The sums count the calculated bands' states within 1.2 eV of the band edges, with BoltzTraP2's limit on the Fermi function's argument (fd._FD_XMAX) set to 60. For the second set, our script finds the mean squared velocity at each energy in bins of 0.005 meV, on up to eight randomly shifted k-meshes.", "BoltzTraP2 interpolated the bands from 331 k-points that symmetry leaves distinct, and misses further points near the edges by about 1 meV. The crystal's lattice planes lie up to 11.7 Å apart, so each k-point near a band edge was put on a line of 12 across the zone, at right angles to those planes. As a check, the sums were repeated with lines of half as many, and with a Fourier series that is smoother from one line to the next, each time with other random shifts. That changes the given tables of Seebeck coefficients and conductivities by 5% or less, with a coefficient's size taken as at least 86 μV/K and at most 500. Any that it changes by over 5%, or doesn't give, is null, as is an axis's coefficient wherever its conductivity is. So is any mass or power factor that rests on one, or itself changes by over 10%, or whose best doping isn't settled.", "The undoped crystal's own electrons and holes change the coefficient by 10 μV/K or more up to 10¹⁸ per cm³ at 900 K, and the second set's often at heavier doping and lower temperature too. Those values hang on the gap, and on giving electrons and holes the same relaxation time.", "The undoped values hang on the gap, and the coefficient above all on the assumption that electrons and holes have the same relaxation time. At 600 K they hold only for a perfect crystal, since a real one's defects can outnumber so few carriers. At 300 K so few carriers cross the gap that they aren't given.", "A Seebeck coefficient is also null where the Fermi level would lie over 0.5 eV beyond the gap, which wasn't calculated.", "The remaining notes are on the crystal's structure and ground state.", "Learned potentials relaxed some other structures of this formula and put them higher, and DFT didn't calculate them, so one may still be lower."]}, "run_times": {"this_property": ["r²SCAN single point, 2 runs (14 atoms): 12 s (24 k-points) and 21 s (108 k-points) on 4 vCPUs (AMD EPYC).", "r²SCAN single point with band energies (14 atoms, 48 k-points, bands at 56 k-points): 12 s on 16 vCPUs (AMD EPYC).", "r²SCAN single point with band energies (14 atoms, 48 k-points, bands at 21 k-points): 25 s on 4 vCPUs (AMD EPYC).", "r²SCAN+SOC single point with band energies, 6 runs (14 atoms, 48 k-points): from 18 s (bands at 6 k-points) to 58 s (bands at 61 k-points) on 16 vCPUs (AMD EPYC), summing to 3.9 min.", "Gaussian-process model of a hybrid's correction to the bands, 3 runs: 1 s each on 4 vCPUs (Intel Xeon), summing to 3 s.", "HSE06+SOC single point with band energies, 5 runs (14 atoms, 12 k-points, bands at 6 k-points, light settings): 57 to 89 s each on 32 vCPUs (AMD EPYC), summing to 5.9 min.", "r²SCAN+SOC single point with band energies, 3 runs (14 atoms, 48 k-points): from 84 s to 1.7 min (both of those: bands at 69 k-points) on 16 vCPUs (Intel Xeon), summing to 4.6 min.", "BoltzTraP2, band interpolation and Boltzmann transport, 3 runs (14 atoms, 7 bands): from 12 s to 12 s (both of those: 331 irreducible k-points) on 4 vCPUs (AMD EPYC), summing to 36 s.", "BoltzTraP2, band interpolation and search for valleys (14 atoms, 7 bands, 131 irreducible k-points): 3 s on 4 vCPUs (AMD EPYC).", "Together these used 5.6 vCPU-hours."]}}